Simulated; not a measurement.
{"series": "Ions by the loss of X from ZrCl2X, in the gas", "what_changes": "the ligand X", "about": "These values are gathered from the members' own records, and the series may have further members that aren't given here. A pair of members is compared in the methods that have both. The methods disagree on it if two put it in opposite orders, each by more than any stated margin, and it's otherwise too close to tell if one is within that margin. Signs are counted likewise. A percentage is null where the mean size is within the margin. Agreement between methods doesn't show that they're right.", "quantities": [{"quantity": "the threshold at 0 K of dissociative attachment, with the electron on what is lost, in eV", "methods_and_checks": ["A threshold is the least energy that an electron has to bring for the parts at rest, with no barrier or resonance calculated, and a negative one means that the step gives out energy. Single points in PySCF, in a triple-zeta basis with diffuse functions (quadruple zeta for CCSD(T)), on ωB97X-D3(BJ) structures, with a shared spin–orbit shift and, unless the value is vertical, zero-point energy. A member may never have been made. Each ion has the lowest form that any start reached. Other isomers weren't searched for, and may lie lower. Thresholds of attachment aren't checked against measurements."], "members": [{"member": "e⁻ + ZrCpCl2 → ZrCl2 + Cp⁻ (X = Cp)", "ωB97M-V": 3.02, "PBE0-D3(BJ)": 2.97, "r²SCAN-D4": 2.89, "B2GP-PLYP-D3(BJ)": 3.1, "CCSD(T)": 3.1}, {"member": "e⁻ + ZrHCl2 → ZrCl2 + H⁻ (X = H)", "ωB97M-V": 2.36, "PBE0-D3(BJ)": 2.37, "r²SCAN-D4": 2.32, "B2GP-PLYP-D3(BJ)": 2.51, "CCSD(T)": 2.39}, {"member": "e⁻ + ZrMeCl2 → ZrCl2 + CH3⁻ (X = Me)", "ωB97M-V": 3.12, "PBE0-D3(BJ)": 3.16, "r²SCAN-D4": 3.11, "B2GP-PLYP-D3(BJ)": 3.17, "CCSD(T)": 3.11}, {"member": "e⁻ + ZrEtCl2 → ZrCl2 + C2H5⁻ (X = Et)", "note": "ZrEtCl2 has 1 further Zr–C contact at a bonding distance (2.58 Å) and 1 further Zr–H contact at a bonding distance (2.15 Å).", "ωB97M-V": 3.25, "PBE0-D3(BJ)": 3.33, "r²SCAN-D4": 3.29, "B2GP-PLYP-D3(BJ)": 3.32, "CCSD(T)": 3.26}, {"member": "e⁻ + ZrFCl2 → ZrCl2 + F⁻ (X = F)", "ωB97M-V": 3.5, "PBE0-D3(BJ)": 3.46, "r²SCAN-D4": 3.54, "B2GP-PLYP-D3(BJ)": 3.46, "CCSD(T)": 3.53}, {"member": "e⁻ + ZrCl3 → ZrCl2 + Cl⁻ (X = Cl)", "ωB97M-V": 1.68, "PBE0-D3(BJ)": 1.69, "r²SCAN-D4": 1.72, "B2GP-PLYP-D3(BJ)": 1.78, "CCSD(T)": 1.76}, {"member": "e⁻ + ZrCl2Br → ZrCl2 + Br⁻ (X = Br)", "ωB97M-V": 1.28, "PBE0-D3(BJ)": 1.3, "r²SCAN-D4": 1.32, "B2GP-PLYP-D3(BJ)": 1.42, "CCSD(T)": 1.34}, {"member": "e⁻ + ZrCl2I → ZrCl2 + I⁻ (X = I)", "ωB97M-V": 0.76, "PBE0-D3(BJ)": 0.8, "r²SCAN-D4": 0.8, "B2GP-PLYP-D3(BJ)": 0.99, "CCSD(T)": 0.83}, {"member": "e⁻ + ZrCl2(NH2) → ZrCl2 + NH2⁻ (X = NH2, amido)", "ωB97M-V": 3.89, "PBE0-D3(BJ)": 3.91, "r²SCAN-D4": 3.89, "B2GP-PLYP-D3(BJ)": 3.91, "CCSD(T)": 3.88}, {"member": "e⁻ + ZrCl2(NMe2) → ZrCl2 + NMe2⁻ (X = NMe2, dimethylamido)", "ωB97M-V": 3.63, "PBE0-D3(BJ)": 3.62, "r²SCAN-D4": 3.56, "B2GP-PLYP-D3(BJ)": 3.77, "CCSD(T)": 3.76}, {"member": "e⁻ + ZrCl2(NEtMe) → ZrCl2 + NEtMe⁻ (X = NEtMe, ethylmethylamido)", "ωB97M-V": 3.51, "PBE0-D3(BJ)": 3.51, "r²SCAN-D4": 3.44, "B2GP-PLYP-D3(BJ)": 3.65, "CCSD(T)": 3.63}, {"member": "e⁻ + ZrCl2(NEt2) → ZrCl2 + NEt2⁻ (X = NEt2, diethylamido)", "ωB97M-V": 3.42, "PBE0-D3(BJ)": 3.42, "r²SCAN-D4": 3.34, "B2GP-PLYP-D3(BJ)": 3.57}, {"member": "e⁻ + ZrCl2(OH) → ZrCl2 + OH⁻ (X = OH, hydroxo)", "ωB97M-V": 4.0, "PBE0-D3(BJ)": 3.97, "r²SCAN-D4": 3.98, "B2GP-PLYP-D3(BJ)": 3.98, "CCSD(T)": 4.0}, {"member": "e⁻ + ZrCl2(OMe) → ZrCl2 + OCH3⁻ (X = OMe, methoxo)", "ωB97M-V": 3.77, "PBE0-D3(BJ)": 3.7, "r²SCAN-D4": 3.7, "B2GP-PLYP-D3(BJ)": 3.86, "CCSD(T)": 3.87}, {"member": "e⁻ + ZrCl2(OEt) → ZrCl2 + OEt⁻ (X = OEt, ethoxo)", "ωB97M-V": 3.68, "PBE0-D3(BJ)": 3.62, "r²SCAN-D4": 3.59, "B2GP-PLYP-D3(BJ)": 3.77, "CCSD(T)": 3.77}, {"member": "e⁻ + ZrCl2(OiPr) → ZrCl2 + OiPr⁻ (X = OiPr, isopropoxo)", "ωB97M-V": 3.61, "PBE0-D3(BJ)": 3.56, "r²SCAN-D4": 3.52, "B2GP-PLYP-D3(BJ)": 3.7, "CCSD(T)": 3.71}, {"member": "e⁻ + ZrCl2(OtBu) → ZrCl2 + OtBu⁻ (X = OtBu, tert-butoxo)", "ωB97M-V": 3.62, "PBE0-D3(BJ)": 3.59, "r²SCAN-D4": 3.54, "B2GP-PLYP-D3(BJ)": 3.73}], "agreement": {"margin": 0.05, "all methods": {"on_each_member's_sign": {"agree": 17, "disagree": 0}, "on_each_pair's_order": {"agree": 121, "disagree": 2, "too_close_to_tell": 13}}, "PBE0-D3(BJ) against ωB97M-V": {"on_each_member's_sign": {"agree": 17, "disagree": 0}, "on_each_pair's_order": {"agree": 128, "disagree": 0, "too_close_to_tell": 8}, "mean_difference": -0.00706, "mean_absolute_difference_as_percent_of_the_mean_size": 1.1, "mean_absolute_difference_in_changes_between_members_as_percent_of_their_mean_size": 4.8}, "r²SCAN-D4 against ωB97M-V": {"on_each_member's_sign": {"agree": 17, "disagree": 0}, "on_each_pair's_order": {"agree": 125, "disagree": 0, "too_close_to_tell": 11}, "mean_difference": -0.0324, "mean_absolute_difference_as_percent_of_the_mean_size": 1.8, "mean_absolute_difference_in_changes_between_members_as_percent_of_their_mean_size": 6.6}, "B2GP-PLYP-D3(BJ) against ωB97M-V": {"on_each_member's_sign": {"agree": 17, "disagree": 0}, "on_each_pair's_order": {"agree": 127, "disagree": 1, "too_close_to_tell": 8}, "mean_difference": 0.0935, "mean_absolute_difference_as_percent_of_the_mean_size": 3.3, "mean_absolute_difference_in_changes_between_members_as_percent_of_their_mean_size": 7.5}, "CCSD(T) against ωB97M-V": {"on_each_member's_sign": {"agree": 15, "disagree": 0}, "on_each_pair's_order": {"agree": 100, "disagree": 0, "too_close_to_tell": 5}, "mean_difference": 0.0587, "mean_absolute_difference_as_percent_of_the_mean_size": 2.0, "mean_absolute_difference_in_changes_between_members_as_percent_of_their_mean_size": 5.1}}}, {"quantity": "the threshold at 0 K of dissociative ionisation, in eV", "methods_and_checks": ["A threshold is the least energy that an electron has to bring for the parts at rest, with no barrier or resonance calculated, and a negative one means that the step gives out energy. Single points in PySCF, in a triple-zeta basis with diffuse functions (quadruple zeta for CCSD(T)), on ωB97X-D3(BJ) structures, with a shared spin–orbit shift and, unless the value is vertical, zero-point energy. A member may never have been made. Each ion has the lowest form that any start reached. Other isomers weren't searched for, and may lie lower. The check that follows covers only the members that are marked as within it. On 16 measured thresholds of dissociative ionisation (of halomethanes, three hydrides and three carbonyls), ωB97M-V is off by a mean of 0.25 eV (2.1%), which passes the limit of 3% that was set beforehand, as do its trends."], "members": [{"member": "e⁻ + ZrCpCl2 → ZrCl2⁺ + Cp + 2 e⁻ (X = Cp)", "ωB97M-V": 12.0, "PBE0-D3(BJ)": 11.93, "r²SCAN-D4": 11.78, "B2GP-PLYP-D3(BJ)": 12.17, "CCSD(T)": 12.17}, {"member": "e⁻ + ZrHCl2 → ZrCl2⁺ + H + 2 e⁻ (X = H)", "ωB97M-V": 10.32, "PBE0-D3(BJ)": 10.18, "r²SCAN-D4": 10.2, "B2GP-PLYP-D3(BJ)": 10.25, "CCSD(T)": 10.37}, {"member": "e⁻ + ZrMeCl2 → ZrCl2⁺ + CH3 + 2 e⁻ (X = Me)", "ωB97M-V": 10.37, "PBE0-D3(BJ)": 10.31, "r²SCAN-D4": 10.18, "B2GP-PLYP-D3(BJ)": 10.35, "CCSD(T)": 10.42}, {"member": "e⁻ + ZrEtCl2 → ZrCl2⁺ + C2H5 + 2 e⁻ (X = Et)", "note": "ZrEtCl2 has 1 further Zr–C contact at a bonding distance (2.58 Å) and 1 further Zr–H contact at a bonding distance (2.15 Å).", "ωB97M-V": 10.2, "PBE0-D3(BJ)": 10.16, "r²SCAN-D4": 10.05, "B2GP-PLYP-D3(BJ)": 10.22, "CCSD(T)": 10.29}, {"member": "e⁻ + ZrFCl2 → ZrCl2⁺ + F + 2 e⁻ (X = F)", "ωB97M-V": 14.03, "PBE0-D3(BJ)": 13.9, "r²SCAN-D4": 14.03, "B2GP-PLYP-D3(BJ)": 14.05, "CCSD(T)": 14.13}, {"member": "e⁻ + ZrCl3 → ZrCl2⁺ + Cl + 2 e⁻ (X = Cl)", "ωB97M-V": 12.47, "PBE0-D3(BJ)": 12.44, "r²SCAN-D4": 12.49, "B2GP-PLYP-D3(BJ)": 12.52, "CCSD(T)": 12.54}, {"member": "e⁻ + ZrCl2Br → ZrCl2⁺ + Br + 2 e⁻ (X = Br)", "ωB97M-V": 11.72, "PBE0-D3(BJ)": 11.78, "r²SCAN-D4": 11.85, "B2GP-PLYP-D3(BJ)": 11.89, "CCSD(T)": 11.86}, {"member": "e⁻ + ZrCl2I → ZrCl2⁺ + I + 2 e⁻ (X = I)", "ωB97M-V": 10.89, "PBE0-D3(BJ)": 11.0, "r²SCAN-D4": 11.0, "B2GP-PLYP-D3(BJ)": 11.14, "CCSD(T)": 11.03}, {"member": "e⁻ + ZrCl2(NH2) → ZrCl2⁺ + NH2 + 2 e⁻ (X = NH2, amido)", "ωB97M-V": 11.76, "PBE0-D3(BJ)": 11.67, "r²SCAN-D4": 11.62, "B2GP-PLYP-D3(BJ)": 11.79, "CCSD(T)": 11.86}, {"member": "e⁻ + ZrCl2(NMe2) → ZrCl2⁺ + NMe2 + 2 e⁻ (X = NMe2, dimethylamido)", "ωB97M-V": 11.29, "PBE0-D3(BJ)": 11.24, "r²SCAN-D4": 11.16, "B2GP-PLYP-D3(BJ)": 11.47, "CCSD(T)": 11.52}, {"member": "e⁻ + ZrCl2(NEtMe) → ZrCl2⁺ + NEtMe + 2 e⁻ (X = NEtMe, ethylmethylamido)", "ωB97M-V": 11.28, "PBE0-D3(BJ)": 11.22, "r²SCAN-D4": 11.15, "B2GP-PLYP-D3(BJ)": 11.45, "CCSD(T)": 11.52}, {"member": "e⁻ + ZrCl2(NEt2) → ZrCl2⁺ + NEt2 + 2 e⁻ (X = NEt2, diethylamido)", "ωB97M-V": 11.28, "PBE0-D3(BJ)": 11.23, "r²SCAN-D4": 11.14, "B2GP-PLYP-D3(BJ)": 11.47}, {"member": "e⁻ + ZrCl2(OH) → ZrCl2⁺ + OH + 2 e⁻ (X = OH, hydroxo)", "ωB97M-V": 12.9, "PBE0-D3(BJ)": 12.77, "r²SCAN-D4": 12.79, "B2GP-PLYP-D3(BJ)": 12.95, "CCSD(T)": 13.03}, {"member": "e⁻ + ZrCl2(OMe) → ZrCl2⁺ + OCH3 + 2 e⁻ (X = OMe, methoxo)", "ωB97M-V": 12.43, "PBE0-D3(BJ)": 12.3, "r²SCAN-D4": 12.29, "B2GP-PLYP-D3(BJ)": 12.59, "CCSD(T)": 12.67}, {"member": "e⁻ + ZrCl2(OEt) → ZrCl2⁺ + OEt + 2 e⁻ (X = OEt, ethoxo)", "note": "OEt keeps 1 imaginary mode, of up to 64i cm⁻¹, which pushing the atoms that way didn't remove.", "ωB97M-V": 12.43, "PBE0-D3(BJ)": 12.3, "r²SCAN-D4": 12.29, "B2GP-PLYP-D3(BJ)": 12.61, "CCSD(T)": 12.69}, {"member": "e⁻ + ZrCl2(OiPr) → ZrCl2⁺ + OiPr + 2 e⁻ (X = OiPr, isopropoxo)", "ωB97M-V": 12.54, "PBE0-D3(BJ)": 12.41, "r²SCAN-D4": 12.4, "B2GP-PLYP-D3(BJ)": 12.71, "CCSD(T)": 12.79}, {"member": "e⁻ + ZrCl2(OtBu) → ZrCl2⁺ + OtBu + 2 e⁻ (X = OtBu, tert-butoxo)", "ωB97M-V": 12.6, "PBE0-D3(BJ)": 12.47, "r²SCAN-D4": 12.45, "B2GP-PLYP-D3(BJ)": 12.79}], "agreement": {"margin": 0.05, "all methods": {"on_each_member's_sign": {"agree": 17, "disagree": 0}, "on_each_pair's_order": {"agree": 123, "disagree": 4, "too_close_to_tell": 9}}, "PBE0-D3(BJ) against ωB97M-V": {"on_each_member's_sign": {"agree": 17, "disagree": 0}, "on_each_pair's_order": {"agree": 125, "disagree": 0, "too_close_to_tell": 11}, "mean_difference": -0.0706, "mean_absolute_difference_as_percent_of_the_mean_size": 0.8, "mean_absolute_difference_in_changes_between_members_as_percent_of_their_mean_size": 6.3}, "r²SCAN-D4 against ωB97M-V": {"on_each_member's_sign": {"agree": 17, "disagree": 0}, "on_each_pair's_order": {"agree": 124, "disagree": 2, "too_close_to_tell": 10}, "mean_difference": -0.0965, "mean_absolute_difference_as_percent_of_the_mean_size": 1.1, "mean_absolute_difference_in_changes_between_members_as_percent_of_their_mean_size": 8.5}, "B2GP-PLYP-D3(BJ) against ωB97M-V": {"on_each_member's_sign": {"agree": 17, "disagree": 0}, "on_each_pair's_order": {"agree": 127, "disagree": 0, "too_close_to_tell": 9}, "mean_difference": 0.112, "mean_absolute_difference_as_percent_of_the_mean_size": 1.0, "mean_absolute_difference_in_changes_between_members_as_percent_of_their_mean_size": 8.7}, "CCSD(T) against ωB97M-V": {"on_each_member's_sign": {"agree": 15, "disagree": 0}, "on_each_pair's_order": {"agree": 99, "disagree": 0, "too_close_to_tell": 6}, "mean_difference": 0.151, "mean_absolute_difference_as_percent_of_the_mean_size": 1.3, "mean_absolute_difference_in_changes_between_members_as_percent_of_their_mean_size": 7.1}}}, {"quantity": "the threshold at 0 K of dissociative attachment, with the electron on what remains, in eV", "methods_and_checks": ["A threshold is the least energy that an electron has to bring for the parts at rest, with no barrier or resonance calculated, and a negative one means that the step gives out energy. Single points in PySCF, in a triple-zeta basis with diffuse functions (quadruple zeta for CCSD(T)), on ωB97X-D3(BJ) structures, with a shared spin–orbit shift and, unless the value is vertical, zero-point energy. A member may never have been made. Each ion has the lowest form that any start reached. Other isomers weren't searched for, and may lie lower. Thresholds of attachment aren't checked against measurements."], "members": [{"member": "e⁻ + ZrCpCl2 → ZrCl2⁻ + Cp (X = Cp)", "ωB97M-V": 3.24, "PBE0-D3(BJ)": 3.44, "r²SCAN-D4": 3.25, "B2GP-PLYP-D3(BJ)": 3.47, "CCSD(T)": 3.33}, {"member": "e⁻ + ZrHCl2 → ZrCl2⁻ + H (X = H)", "ωB97M-V": 1.56, "PBE0-D3(BJ)": 1.69, "r²SCAN-D4": 1.67, "B2GP-PLYP-D3(BJ)": 1.55, "CCSD(T)": 1.53}, {"member": "e⁻ + ZrMeCl2 → ZrCl2⁻ + CH3 (X = Me)", "ωB97M-V": 1.62, "PBE0-D3(BJ)": 1.82, "r²SCAN-D4": 1.65, "B2GP-PLYP-D3(BJ)": 1.65, "CCSD(T)": 1.58}, {"member": "e⁻ + ZrEtCl2 → ZrCl2⁻ + C2H5 (X = Et)", "note": "ZrEtCl2 has 1 further Zr–C contact at a bonding distance (2.58 Å) and 1 further Zr–H contact at a bonding distance (2.15 Å).", "ωB97M-V": 1.45, "PBE0-D3(BJ)": 1.67, "r²SCAN-D4": 1.52, "B2GP-PLYP-D3(BJ)": 1.52, "CCSD(T)": 1.45}, {"member": "e⁻ + ZrFCl2 → ZrCl2⁻ + F (X = F)", "ωB97M-V": 5.28, "PBE0-D3(BJ)": 5.41, "r²SCAN-D4": 5.5, "B2GP-PLYP-D3(BJ)": 5.35, "CCSD(T)": 5.29}, {"member": "e⁻ + ZrCl3 → ZrCl2⁻ + Cl (X = Cl)", "ωB97M-V": 3.72, "PBE0-D3(BJ)": 3.95, "r²SCAN-D4": 3.96, "B2GP-PLYP-D3(BJ)": 3.82, "CCSD(T)": 3.7}, {"member": "e⁻ + ZrCl2Br → ZrCl2⁻ + Br (X = Br)", "ωB97M-V": 2.96, "PBE0-D3(BJ)": 3.29, "r²SCAN-D4": 3.32, "B2GP-PLYP-D3(BJ)": 3.19, "CCSD(T)": 3.02}, {"member": "e⁻ + ZrCl2I → ZrCl2⁻ + I (X = I)", "note": "The spin–orbit shift, which is only rough for a transition metal's ions, is 0.32 eV for this value.", "ωB97M-V": 2.13, "PBE0-D3(BJ)": 2.5, "r²SCAN-D4": 2.47, "B2GP-PLYP-D3(BJ)": 2.43, "CCSD(T)": 2.19}, {"member": "e⁻ + ZrCl2(NH2) → ZrCl2⁻ + NH2 (X = NH2, amido)", "ωB97M-V": 3.0, "PBE0-D3(BJ)": 3.18, "r²SCAN-D4": 3.09, "B2GP-PLYP-D3(BJ)": 3.09, "CCSD(T)": 3.02}, {"member": "e⁻ + ZrCl2(NMe2) → ZrCl2⁻ + NMe2 (X = NMe2, dimethylamido)", "ωB97M-V": 2.54, "PBE0-D3(BJ)": 2.75, "r²SCAN-D4": 2.64, "B2GP-PLYP-D3(BJ)": 2.76, "CCSD(T)": 2.68}, {"member": "e⁻ + ZrCl2(NEtMe) → ZrCl2⁻ + NEtMe (X = NEtMe, ethylmethylamido)", "ωB97M-V": 2.52, "PBE0-D3(BJ)": 2.73, "r²SCAN-D4": 2.62, "B2GP-PLYP-D3(BJ)": 2.75, "CCSD(T)": 2.68}, {"member": "e⁻ + ZrCl2(NEt2) → ZrCl2⁻ + NEt2 (X = NEt2, diethylamido)", "ωB97M-V": 2.52, "PBE0-D3(BJ)": 2.73, "r²SCAN-D4": 2.61, "B2GP-PLYP-D3(BJ)": 2.77}, {"member": "e⁻ + ZrCl2(OH) → ZrCl2⁻ + OH (X = OH, hydroxo)", "ωB97M-V": 4.15, "PBE0-D3(BJ)": 4.28, "r²SCAN-D4": 4.26, "B2GP-PLYP-D3(BJ)": 4.25, "CCSD(T)": 4.19}, {"member": "e⁻ + ZrCl2(OMe) → ZrCl2⁻ + OCH3 (X = OMe, methoxo)", "ωB97M-V": 3.68, "PBE0-D3(BJ)": 3.81, "r²SCAN-D4": 3.76, "B2GP-PLYP-D3(BJ)": 3.89, "CCSD(T)": 3.82}, {"member": "e⁻ + ZrCl2(OEt) → ZrCl2⁻ + OEt (X = OEt, ethoxo)", "note": "OEt keeps 1 imaginary mode, of up to 64i cm⁻¹, which pushing the atoms that way didn't remove.", "ωB97M-V": 3.67, "PBE0-D3(BJ)": 3.81, "r²SCAN-D4": 3.76, "B2GP-PLYP-D3(BJ)": 3.91, "CCSD(T)": 3.85}, {"member": "e⁻ + ZrCl2(OiPr) → ZrCl2⁻ + OiPr (X = OiPr, isopropoxo)", "ωB97M-V": 3.78, "PBE0-D3(BJ)": 3.92, "r²SCAN-D4": 3.87, "B2GP-PLYP-D3(BJ)": 4.01, "CCSD(T)": 3.95}, {"member": "e⁻ + ZrCl2(OtBu) → ZrCl2⁻ + OtBu (X = OtBu, tert-butoxo)", "ωB97M-V": 3.84, "PBE0-D3(BJ)": 3.98, "r²SCAN-D4": 3.92, "B2GP-PLYP-D3(BJ)": 4.09}], "agreement": {"margin": 0.05, "all methods": {"on_each_member's_sign": {"agree": 17, "disagree": 0}, "on_each_pair's_order": {"agree": 123, "disagree": 4, "too_close_to_tell": 9}}, "PBE0-D3(BJ) against ωB97M-V": {"on_each_member's_sign": {"agree": 17, "disagree": 0}, "on_each_pair's_order": {"agree": 126, "disagree": 0, "too_close_to_tell": 10}, "mean_difference": 0.194, "mean_absolute_difference_as_percent_of_the_mean_size": 6.4, "mean_absolute_difference_in_changes_between_members_as_percent_of_their_mean_size": 6.2}, "r²SCAN-D4 against ωB97M-V": {"on_each_member's_sign": {"agree": 17, "disagree": 0}, "on_each_pair's_order": {"agree": 124, "disagree": 2, "too_close_to_tell": 10}, "mean_difference": 0.13, "mean_absolute_difference_as_percent_of_the_mean_size": 4.3, "mean_absolute_difference_in_changes_between_members_as_percent_of_their_mean_size": 8.5}, "B2GP-PLYP-D3(BJ) against ωB97M-V": {"on_each_member's_sign": {"agree": 17, "disagree": 0}, "on_each_pair's_order": {"agree": 128, "disagree": 0, "too_close_to_tell": 8}, "mean_difference": 0.167, "mean_absolute_difference_as_percent_of_the_mean_size": 5.5, "mean_absolute_difference_in_changes_between_members_as_percent_of_their_mean_size": 8.8}, "CCSD(T) against ωB97M-V": {"on_each_member's_sign": {"agree": 15, "disagree": 0}, "on_each_pair's_order": {"agree": 99, "disagree": 0, "too_close_to_tell": 6}, "mean_difference": 0.0653, "mean_absolute_difference_as_percent_of_the_mean_size": 2.6, "mean_absolute_difference_in_changes_between_members_as_percent_of_their_mean_size": 7.2}}}]}